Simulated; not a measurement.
{"formula": "Ca2Ag5Au4", "space_group": "Fmmm", "property": "Bader charges", "method": {"name": "r²SCAN, with Bader's analysis of the density", "program": "our DFT code", "known_error": "In our tests on over 100 crystals, our DFT code's and VASP's mean charges of an element differed by 0.01 e in the median, and by about 0.3 e at most, in perchlorates, where our DFT code's match a calculation with all the electrons."}, "notes": ["Sites are numbered by element in the order of the structure's list, and are given only where an element's atoms differ by 0.05 e or more.", "A Bader charge is not an oxidation state: in a salt it's usually smaller, and in an alloy it also counts how the atoms share the space.", "Our own script averages the atoms' charges, and gives any maximum of the density on a bond between two like atoms of a non-metal or metalloid to those atoms.", "Electrons between the atoms, as in an electride, count as an atom's unless the density has a maximum there.", "The values leave out spin–orbit coupling."], "values": {"mean_charges_e": {"Ca": 1.49, "Ag": -0.09, "Au": -0.64}, "charges_of_unlike_sites_e": {"Ag1": -0.04, "Ag2": -0.05, "Ag3": -0.14}, "mean_basin_volumes_Å3": {"Ca": 15.1, "Ag": 21.6, "Au": 24.8}}, "structure": {"cell": {"a": 5.55, "b": 9.26, "c": 18.464}, "sites": [["Ca", "8i", 0, 0, 0.3643], ["Ag", "4a", 0, 0, 0], ["Ag", "8e", 0.25, 0.25, 0], ["Ag", "8f", 0.25, 0.25, 0.25], ["Au", "16m", 0, 0.16, 0.1281]], "relaxed_in": "r²SCAN", "starting_structure": "a calculated one from the Alexandria database"}, "ground_state": {"method": "r²SCAN", "program": "our DFT code", "energy_above_hull_meV_per_atom": 97, "magnetic_order": "none"}, "run_times": {"this_property": ["Our DFT code, r²SCAN single point with Bader charges (11 atoms, 384 k-points): 87 s on 4 vCPUs (Intel Xeon)."]}}